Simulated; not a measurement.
{"formula": "Y2Ni3RhAs4", "space_group": "P-4m2", "property": "orbital make-up of the electronic states", "method": {"name": "r²SCAN, with Löwdin's projections of the states", "program": "our DFT code", "known_error": "In our tests on 61 crystals, our DFT code and VASP agreed within 0.05 eV on a centre and 1 point on a share nine times in ten, but another choice of orbitals often changes a share by 10 to 60% of itself, and typically moves a centre by 0.1 eV, or by 0.3 for an early metal's d and 0.7 for a metal's p."}, "notes": ["Our DFT code projects the states on free atoms' orbitals, made orthogonal by Löwdin's method, and our own script averages over energy, so counts and shares are approximate.", "A shell's centre is the mean energy of the middle 80% of its filled states, over all its element's atoms, and its marks are the means around their 10% and 90% points. Its count includes its share of the bonds, so a formally empty shell has one too.", "Energies are from the Fermi level, and states are counted down to −12 eV, or −17 for Y 4d, As 4s and As 4p. A shell may have gaps between its marks, so its centre is a mean and needn't be a level. Weight in a distant band can pull a mark far out, and the centre too.", "Densities of states are of both spins, and are converged to about 5%, except beside narrow peaks and in dips. Those at the Fermi level are averaged over about 0.1 eV, so beside a steep edge they take in its tail.", "The rest of the states lies in shells that aren't named, such as most elements' outer s, or in no orbital, as between the atoms. Most metals' empty p shells aren't projected on, so their neighbours' counts and shares take in part of that weight.", "The d shell of Y is wide enough to take in part of the neighbours' states, so its weight in the filled states and at the Fermi level can be too high."], "structure": {"cell": {"a": 4.168, "c": 9.4}, "sites": [["Y", "2g", 0, 0.5, 0.2536], ["Ni", "1a", 0, 0, 0], ["Ni", "2g", 0, 0.5, 0.6171], ["Rh", "1b", 0.5, 0.5, 0], ["As", "1c", 0.5, 0.5, 0.5], ["As", "1d", 0, 0, 0.5], ["As", "2g", 0, 0.5, 0.8623]], "relaxed_in": "r²SCAN", "starting_structure": "a calculated one from the Alexandria database"}, "values": {"filled_shells": {"Y 4d": {"electrons_per_atom": 2.2, "centre_eV": -3.25, "lower_mark_eV": null, "upper_mark_eV": -0.6}, "Ni 3d": {"electrons_per_atom": 8.9, "centre_eV": -2.42, "lower_mark_eV": -4.3, "upper_mark_eV": -1.1}, "Rh 4d": {"electrons_per_atom": 8.3, "centre_eV": -2.92, "lower_mark_eV": -5.2, "upper_mark_eV": -0.9}, "As 4s": {"electrons_per_atom": 1.6, "centre_eV": -12.16, "lower_mark_eV": -13.7, "upper_mark_eV": -6.6}, "As 4p": {"electrons_per_atom": 3.7, "centre_eV": -4.65, "lower_mark_eV": -6.8, "upper_mark_eV": -1.4}}, "states_at_the_fermi_level_per_eV_per_atom": 0.41, "mean_states_per_eV_per_atom_in_ranges_from_the_fermi_level": {"−1.5 to 0 eV": 0.57, "−0.3 to 0 eV": 0.43, "0 to 0.3 eV": 0.45, "0 to 1.5 eV": 0.36}, "shares_at_the_fermi_level_percent": {"Ni 3d": 33, "Rh 4d": 24, "As 4p": 21, "Y 4d": 15, "As 4s": 3, "the rest": 4}, "states_at_the_fermi_level_per_eV_per_atom_of_its_element": {"Y 4d": 0.31, "Ni 3d": 0.46, "Rh 4d": 1.0, "As 4s": 0.026, "As 4p": 0.22}}, "ground_state": {"method": "r²SCAN", "program": "our DFT code", "energy_above_hull_meV_per_atom": 72, "magnetic_order": "none"}, "notes_on_the_results": {"notes": ["Part of Y 4d lies far down, among the s bands, which pull its lower mark down to −9.8 eV, so that isn't given as a value.", "Within 1.5 eV of the Fermi level the density of states, per eV and atom and averaged over about 0.1 eV, is highest (0.94) at the lower end of that range. Within 1.5 eV of the Fermi level it is lowest (0.19) at +1.25 eV."]}, "run_times": {"this_property": ["Our DFT code, r²SCAN single point with density of states (10 atoms, 324 k-points, 1,792-point k-mesh for the density of states): 36 s on 16 vCPUs (AMD EPYC)."]}}